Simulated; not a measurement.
{"formula": "BaY2CoO5", "space_group": "Pnma", "property": "dielectric response", "method": {"name": "r²SCAN+U (U = 2.3 eV on Co) finite displacements for the vibrations and the Born charges, by forces and Berry phases, and HSE06 perturbation theory for the electronic permittivity, at 0 K, in its magnetic order", "program": "dft", "known_error": "In our tests of this method on magnetic insulators in which HSE06 gave a value, most of them with a U, the electronic permittivity was typically 5% from the measured one (12 crystals, whose mean errors reached 10%), and the static one typically 7% (15, many measured at room temperature, whose mean errors reached 21%)."}, "notes": ["Perturbation theory here doesn't take r²SCAN with spin, so the electronic permittivity is HSE06's, on the same structure.", "The indices and the reflectance, at normal incidence, hold well below the gap and above the vibrations, and the polarisability is by Clausius and Mossotti's relation. A single permittivity is a mean over directions, and the single index and the reflectance follow from the mean electronic permittivity. The principal indices are listed lowest first, and the birefringence is their spread.", "Tensors have x along a and y in the plane of a and b, and a Born tensor is that of the atom at its site's listed position, with a row for each direction of the field. An element's sites are numbered in the structure's order.", "The listed frequencies are harmonic, at Γ and transverse, with each degenerate set given once, and a negative one is imaginary. Stability away from Γ wasn't calculated.", "The remaining notes are on the crystal's structure and ground state.", "In our tests on oxides, the gap in r²SCAN with a U missed measured ones by 0.5 eV on average, and was about as often too wide as too narrow.", "r²SCAN+U can choose the wrong magnetic order, or give one to a crystal that really has none."], "structure": {"cell": {"a": 12.286, "b": 5.719, "c": 7.079}, "sites": [["Ba", "4c", 0.0991, 0.25, 0.0786], ["Y", "4c", 0.2083, 0.25, 0.6205], ["Y", "4c", 0.4256, 0.25, 0.9005], ["Co", "4c", 0.3473, 0.25, 0.3069], ["O", "4c", 0.3981, 0.25, 0.5752], ["O", "8d", 0.0653, 0.5039, 0.6672], ["O", "8d", 0.2249, 0.0017, 0.3605]], "relaxed_in": "r²SCAN+U (U = 2.3 eV on Co)", "starting_structure": "a measured one from the Crystallography Open Database"}, "values": {"static_permittivity": null, "electronic_permittivity": 4.19, "ionic_permittivity": null, "refractive_index": 2.05, "principal_refractive_indices": [2.026, 2.055, 2.058], "birefringence": 0.032, "reflectance_below_the_gap": 0.118, "electronic_polarisability_Å3_per_formula_unit": 15.3, "static_permittivity_tensor": null, "electronic_permittivity_tensor": [[4.23, 0, 0], [0, 4.22, 0], [0, 0, 4.1]], "born_charges_e": [{"site": "Ba", "mean": 2.87, "tensor": [[3.05, 0, 0.12], [0, 3.01, 0], [0.1, 0, 2.56]]}, {"site": "Y1", "mean": 3.69, "tensor": [[3.56, 0, -0.27], [0, 3.67, 0], [-0.24, 0, 3.83]]}, {"site": "Y2", "mean": 3.9, "tensor": [[4.08, 0, -0.09], [0, 3.71, 0], [0.04, 0, 3.92]]}, {"site": "Co", "mean": 2.19, "tensor": [[1.96, 0, -0.23], [0, 2.95, 0], [-0.23, 0, 1.67]]}, {"site": "O1", "mean": -2.6, "tensor": [[-2.64, 0, -0.08], [0, -2.22, 0], [-0.1, 0, -2.94]]}, {"site": "O2", "mean": -2.49, "tensor": [[-2.65, -0.29, -0.2], [-0.16, -2.7, -0.15], [-0.09, -0.07, -2.11]]}, {"site": "O3", "mean": -2.54, "tensor": [[-2.36, -0.41, 0.2], [-0.44, -2.86, -0.19], [0.16, -0.36, -2.42]]}], "infrared_active_frequencies_cm-1": [-94, 75, 95, 97, 99, 121, 138, 140, 173, 174, 178, 180, 186, 198, 207, 212, 234, 265, 272, 273, 275, 293, 299, 315, 326, 359, 359, 361, 383, 386, 394, 426, 446, 479, 496, 528, 552, 574, 590, 601], "permittivity_that_each_adds": null, "other_optical_frequencies_cm-1": [-124, -120, -112, 67, 71, 76, 90, 94, 102, 107, 109, 115, 117, 136, 137, 140, 148, 154, 164, 170, 175, 178, 181, 206, 209, 213, 216, 224, 227, 230, 230, 264, 273, 273, 274, 277, 278, 279, 289, 296, 308, 310, 318, 345, 355, 358, 360, 367, 386, 388, 389, 408, 419, 422, 438, 440, 459, 460, 469, 479, 506, 541, 573, 590, 603], "highest_polar_longitudinal_frequency_cm-1": 606}, "ground_state": {"method": "r²SCAN+U", "program": "dft", "energy_above_hull_meV_per_atom": 0, "magnetic_order": "antiferromagnetic"}, "notes_on_the_results": {"notes": ["The static permittivity is too unsure to count as a result. A vibration at Γ is imaginary, at 124i cm⁻¹, so in r²SCAN+U the crystal would distort, unless zero-point motion or heat holds it. The ions' response holds only at a minimum. Moving the atoms along the vibration at 124i cm⁻¹ would lower the space group to P2_1/c. From the electrons and the real vibrations alone, the static permittivity would be 18.8 along a, 15.8 along b and 18.6 along c, with a mean of 17.7. That leaves out a polar vibration that came out imaginary or at zero, so a real crystal's value may be far higher for a field along that vibration's dipole.", "The lowest optical vibration's kinetic energy is 71% O and 18% Co, and the highest one's 99% O.", "By site, the lowest vibration's kinetic energy is 50% O3, 18% Co, 11% O1 and 10% O2.", "The structure's symmetry forbids piezoelectricity.", "For comparison, the crystal was relaxed again and calculated wholly in PBEsol, with a U of 3.32 eV on Co. Its volume there is 2.3% smaller. Its gap on the k-mesh is then 1.95 eV. That gives a mean electronic permittivity of 4.95 and no firm static one, with the lowest vibration at 115i cm⁻¹. That relaxation, and any run in PBEsol with phonons or Berry phases, count in this record's times, but not in its values."]}, "run_times": {"this_property": ["r²SCAN+U finite-difference Γ-point phonons with their ground state (36 atoms, 36 k-points, spin-polarised): 2.6 h on 16 vCPUs (AMD EPYC).", "r²SCAN+U single point with Berry-phase polarisation, 33 runs (36 atoms, 60 k-points, spin-polarised): 3.8 to 12 min each on 16 vCPUs (AMD EPYC), summing to 3.8 h.", "HSE06 single point (36 atoms, 12 k-points, spin-polarised): 16 min on 16 vCPUs (AMD EPYC).", "HSE06 DFPT permittivity and Born charges with their ground state (36 atoms, 12 k-points, spin-polarised): 46 min on 32 vCPUs (AMD EPYC).", "PBEsol+U single point, 2 runs (36 atoms, 24 k-points, spin-polarised): 73 to 83 s each on 4 vCPUs (AMD EPYC).", "PBEsol+U single point (36 atoms, 80 k-points, spin-polarised): 52 s on 16 vCPUs (AMD EPYC).", "PBEsol+U search for the lowest filling of the orbitals (36 atoms, 6 k-points, spin-polarised, light settings): 2.5 min on 4 vCPUs (AMD EPYC).", "PBEsol+U relaxation (36 atoms, 24 k-points, spin-polarised, 6 steps): 53 s on 16 vCPUs (AMD EPYC).", "PBEsol+U single point with band energies, 3 runs (36 atoms, 80 k-points, spin-polarised): from 52 s (bands at 6 k-points) to 2.0 min (bands at 58 k-points) on 16 vCPUs, summing to 4.3 min.", "PBEsol+U DFPT Γ-point phonons, permittivity and Born charges with their ground state (36 atoms, 36 k-points, 144-point k-mesh for the field's response in a reduced basis, spin-polarised): 3.6 h on 16 vCPUs (AMD EPYC).", "Together these used 192 vCPU-hours."]}}